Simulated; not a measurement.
{"property": "hyperfine couplings of a paramagnetic defect, as ESR and ENDOR would see them", "host": "α-Al₂O₃", "formula": "Al2O3", "defect": "C on a site of Al next to La on a site of Al", "symbol": "C_Al–La_Al", "charge": -2, "spin_S": "1/2", "method": "Every coupling is calculated by DFT, and not measured, in the plane-wave PAW program VASP 6.6.1 (a patched build), with the tensors as in Szász, Hornos, Marsman and Gali (Phys. Rev. B 88, 075202). Each is under its method's name: the screened hybrid HSE06; DD-PBE0, an unscreened hybrid with a share of 1/ε∞ = 0.322 of exact exchange (with ε∞ from r²SCAN in our DFT code); the meta-GGA r²SCAN; or the GGA PBEsol. With less exact exchange a trapped carrier tends to spread further. The cell has 190 sites, on r²SCAN's lattice from our DFT code, with the Γ point alone, a cutoff of 400 eV and the PAW files Al_GW, C, La_GW and O. The starting structure and the spin came from an earlier search over sites, shapes and spins, in r²SCAN and HSE06 in our DFT code. HSE06 relaxed it at that spin, aiming at forces under 0.05 eV/Å. Each method was then made self-consistent at that one structure and spin, from HSE06's orbitals. The contact term includes VASP's perturbative term for the core's polarisation at C and O, which VASP finds with a GGA's potential in every method. It leaves out the frozen core's polarisation at Al and La. No quadrupole coupling is given for La, as the field gradient there depends too much on the PAW file or on spin–orbit coupling. The calculation is scalar-relativistic, with no spin–orbit coupling, and so has no g shift and no orbital term. It has no vibrations either. Nuclear spins, moments and abundances are from EasySpin's table, after Stone (IAEA INDC(NDS)-0658 and 0650).", "lab_check": "For nuclei other than transition-metal guests' own, the method passed its check against 73 measured couplings of 45 centres: HSE06's median error in a coupling's size was 7%, with 65 within 30%. DD-PBE0's was 7%, r²SCAN's 10% and PBEsol's 19%. HSE06's median error in 16 measured quadrupole couplings' sizes was 8%, and 58 of 71 centres had the point group of their source's model. Signs weren't checked, and many of the measured values were read from abstracts or from others' tables. Another 8 measured centres have no finished calculation.", "known_error": "In tests in HSE06 on a few centres, the largest coupling of the atom with the most spin changed by up to 7% in a cell twice as large (5 centres, in SiC, AlN, Si₃N₄ and HfO₂), by up to 3% with a higher cutoff and finer grids (9 centres), and by under 1% when relaxed further (10). In the first two of those tests, weaker couplings changed by up to 11% and 6%. All of those were at the Γ point. For five more centres in smaller cells of InGaZnO₄, In₂O₃ and ZnO, three of them at a mean-value point, the higher cutoff and finer grids changed none by over 4%. In narrower gaps the spin reaches further, and the errors are larger: for Se⁺ in Si, in PBEsol, 512 sites on a mesh changed the nearest Si's coupling by about 20%, and a weaker one by over a factor of two. Each PAW file was tested on a few small radicals or free ions, against all-electron X2C in PySCF in the same functional, with the coupling's operator by our own code. Each isotope below has VASP's error in a for the worst test with s-like spin, and for the worst with pure p or d spin, whose a comes from polarisation alone, where there was such a test. Those errors are percentages of the all-electron HSE06 value, and a positive one lies on the side away from zero. With p or d spin, much of r²SCAN's and PBEsol's difference from HSE06 in a is this error in the core's treatment, so b and the atoms' spins compare the functionals more fairly. The field gradients weren't tested in that way. Quadrupole couplings of B, Zn, Ga, Ge and In may be somewhat off. Searching 61 defects again, with three times the random moves, found a lower state at 7 of their 183 stable charges (4%).", "definitions": "Couplings are for H = S·A·I, with the state's whole spin S, and include the sign of the isotope's magnetic moment. The isotropic part a is the contact term. The axial part b is half of the dipolar principal value of largest size, so an axial tensor has a + 2b along its axis and a − b across it. At g = 2, 28.0 MHz splits a line by 1 mT. Vzz is the electric field gradient's principal value of largest size, and η is |Vxx − Vyy|/|Vzz|. In the methods other than HSE06, b and Vzz are from the principal values whose axes lie nearest to HSE06's. An atom's spin is the net spin, in electrons, of all the space that is nearer to it than to any other atom, so a vacancy's is shared among its neighbours. The parts by angular momentum are those within its PAW sphere, which misses much of a diffuse orbital and can take in some of a neighbour's. Places are in Å from the defect's middle. They and the axes are in the Cartesian frame of the primitive cell below. A small v is a vacancy.", "notes": ["The quadrupole coupling of Al may be somewhat too small, through its PAW file."], "structure_in_HSE06": {"in_words": "One C lies between the sites, with 2 O at 1.41 to 1.43 Å, 1 Al at 2.11 Å and 1 La at 2.78 Å. One La lies 0.67 Å from a 6-fold site of Al, with 10 O at 2.13 to 3.09 Å and 1 C at 2.78 Å. A 6-fold site of Al is empty, 1.37 Å from the C and 2.77 Å from the La. Those two atoms are 2.78 Å apart.", "atoms_as_element_x_y_z_spin": ["C 0.26 -0.97 -0.53 0.72", "La -0.14 1.77 -0.26 0.01", "O 1.18 0.02 -0.12 0.06", "O 0.75 -2.26 -0.15 0.06", "O -0.89 0.59 2.10 0.00", "O -0.89 -2.11 2.20 0.00", "Al -0.08 -0.81 -2.61 0.02", "O -2.26 1.86 -0.03 0.00", "O 1.47 -0.82 2.25 0.00", "O -2.10 -0.61 -0.09 0.06", "O 0.80 3.73 -0.04 0.00", "O 1.78 -0.93 -2.35 0.04", "Al -0.11 -0.79 3.21 0.00", "O -1.02 0.70 -2.29 0.00", "O 1.43 1.88 -2.26 0.00", "O -1.10 -2.27 -2.25 0.00", "Al 2.45 -2.21 -0.98 0.00"]}, "spin_on_all_atoms_by_element": {"HSE06": {"Al": 0.04, "C": 0.72, "La": 0.01, "O": 0.23}, "DD-PBE0": {"Al": 0.04, "C": 0.73, "La": 0.01, "O": 0.22}, "r²SCAN": {"Al": 0.04, "C": 0.72, "La": 0.01, "O": 0.23}, "PBEsol": {"Al": 0.05, "C": 0.68, "La": 0.01, "O": 0.26}}, "isotopes": {"¹³C": {"I": "1/2", "γ/2π_MHz/T": 10.708, "natural_abundance_percent": 1.07, "tests_on_radicals": {"with s-like spin": {"all_electron_a_in_HSE06_MHz": 288, "VASP's_error_percent": {"HSE06": 1, "r²SCAN": 9, "PBEsol": 5}}, "with pure p spin": {"all_electron_a_in_HSE06_MHz": 83.2, "VASP's_error_percent": {"HSE06": 5, "r²SCAN": 40, "PBEsol": 19}}, "VASP's_error_in_b_in_HSE06_percent": 3}}, "¹³⁹La": {"I": "7/2", "γ/2π_MHz/T": 6.061, "Q_barn": 0.2, "natural_abundance_percent": 99.91, "tests_on_radicals": {"with pure d spin": "none", "with s-like spin": {"all_electron_a_in_HSE06_MHz": 2920, "VASP's_error_percent": {"HSE06": -8, "r²SCAN": -11, "PBEsol": -17}}, "VASP's_error_in_b_in_HSE06_percent": -2}}, "¹⁷O": {"I": "5/2", "γ/2π_MHz/T": -5.774, "Q_barn": -0.0256, "natural_abundance_percent": 0.038, "tests_on_radicals": {"with s-like spin": {"all_electron_a_in_HSE06_MHz": -275, "VASP's_error_percent": {"HSE06": 3, "r²SCAN": 15, "PBEsol": 6}}, "with pure p spin": {"all_electron_a_in_HSE06_MHz": -58.8, "VASP's_error_percent": {"HSE06": 5, "r²SCAN": 69, "PBEsol": 19}}, "VASP's_error_in_b_in_HSE06_percent": 2}}, "²⁷Al": {"I": "5/2", "γ/2π_MHz/T": 11.103, "Q_barn": 0.1466, "natural_abundance_percent": 100.0, "tests_on_radicals": {"with s-like spin": {"all_electron_a_in_HSE06_MHz": 640, "VASP's_error_percent": {"HSE06": -1, "r²SCAN": -5, "PBEsol": 0}}, "with pure p spin": {"all_electron_a_in_HSE06_MHz": -118, "VASP's_error_percent": {"HSE06": 4, "r²SCAN": 11, "PBEsol": -4}}, "VASP's_error_in_b_in_HSE06_percent": 0}}}, "about_the_shells": "No symmetry was imposed on the runs. The approximate point group has those of the crystal's operations that keep the nearby atoms within 0.07 Å (0.2 Å in a flexible network, if its bonds match), and the main spins and their couplings within 15%, in HSE06 or on a mesh if one was run. Spins and tensors are averaged over it, since the supercell and its k-point often have less symmetry than the defect. Where they split like nuclei by more than that, the group found is too low. A shell is the nuclei of one element that lie about as far from the defect's middle and whose principal values match within about 5% of the largest, by symmetry or by chance. Its values are their mean, and its place, neighbours and axis are those of one of them. Only the defect's own atoms, those with the most spin and the most strongly coupled are given, and none that lies nearly as close to the defect's image in the next cell. The values are for one frozen structure, whose spin can be gathered on fewer atoms than ESR finds. A real centre that hops or tunnels between like distortions shows their average, and one on another of the host's sites may differ.", "approximate_point_group": "C1", "shells": [{"nucleus": "¹³C", "count": 1, "role": "the defect's own and the one with the most spin in HSE06", "place_Å": "0.26 -0.97 -0.53", "neighbours": "2 O at 1.41 to 1.43 Å, 1 Al at 2.11 Å and 1 La at 2.78 Å", "spin_on_each_atom": {"HSE06": 0.724, "DD-PBE0": 0.734, "r²SCAN": 0.722, "PBEsol": 0.676}, "spin_in_its_sphere_in_HSE06": {"s": 0.047, "p": 0.423}, "isotropic_a_MHz": {"HSE06": 245, "DD-PBE0": 257, "r²SCAN": 312, "PBEsol": 195}, "core's_part_of_a_in_HSE06_MHz": -91.4, "axial_b_MHz": {"HSE06": 84.2, "DD-PBE0": 85.0, "r²SCAN": 87.2, "PBEsol": 77.2}, "principal_values_in_HSE06_MHz": [414, 163, 159], "axis_of_b_in_HSE06": "-0.65 0.11 0.75"}, {"nucleus": "¹³⁹La", "count": 1, "role": "the defect's own", "place_Å": "-0.14 1.77 -0.26", "from_the_nearest_atom_with_the_most_spin_Å": 2.78, "neighbours": "10 O at 2.13 to 3.09 Å and 1 C at 2.78 Å", "spin_on_each_atom": {"HSE06": 0.007, "DD-PBE0": 0.006, "r²SCAN": 0.009, "PBEsol": 0.015}, "spin_in_its_sphere_in_HSE06": {"d": 0.002, "f": 0.003}, "isotropic_a_MHz": {"HSE06": -8.91, "DD-PBE0": -9.44, "r²SCAN": -6.71, "PBEsol": -6.1}, "axial_b_MHz": {"HSE06": 1.9, "DD-PBE0": 1.87, "r²SCAN": 1.85, "PBEsol": 2.31}, "principal_values_in_HSE06_MHz": [-11.2, -10.4, -5.1], "axis_of_b_in_HSE06": "0.83 0.43 0.36"}, {"nucleus": "¹⁷O", "count": 1, "place_Å": "-2.10 -0.61 -0.09", "from_the_nearest_atom_with_the_most_spin_Å": 2.43, "neighbours": "3 Al at 1.77 to 1.83 Å", "spin_on_each_atom": {"HSE06": 0.058, "DD-PBE0": 0.056, "r²SCAN": 0.06, "PBEsol": 0.07}, "spin_in_its_sphere_in_HSE06": {"s": 0.006, "p": 0.043}, "isotropic_a_MHz": {"HSE06": -50.2, "DD-PBE0": -50.5, "r²SCAN": -52.9, "PBEsol": -50.7}, "core's_part_of_a_in_HSE06_MHz": 6.84, "axial_b_MHz": {"HSE06": -9.44, "DD-PBE0": -9.19, "r²SCAN": -10.0, "PBEsol": -10.8}, "principal_values_in_HSE06_MHz": [-69.1, -40.8, -40.7], "axis_of_b_in_HSE06": "1.00 -0.09 -0.02", "quadrupole_coupling_eQVzz/h_MHz": {"HSE06": 3.52, "DD-PBE0": 3.59, "r²SCAN": 3.41, "PBEsol": 3.11}, "η_in_HSE06": 0.63}, {"nucleus": "²⁷Al", "count": 1, "place_Å": "2.43 0.54 -1.46", "from_the_nearest_atom_with_the_most_spin_Å": 2.8, "neighbours": "6 O at 1.78 to 2.05 Å", "spin_on_each_atom": {"HSE06": 0.01, "DD-PBE0": 0.01, "r²SCAN": 0.011, "PBEsol": 0.012}, "spin_in_its_sphere_in_HSE06": {"s": 0.004, "p": 0.006, "d": 0.002}, "isotropic_a_MHz": {"HSE06": 35.6, "DD-PBE0": 34.2, "r²SCAN": 37.0, "PBEsol": 42.4}, "axial_b_MHz": {"HSE06": 2.89, "DD-PBE0": 2.84, "r²SCAN": 2.9, "PBEsol": 3.08}, "principal_values_in_HSE06_MHz": [41.4, 33.0, 32.4], "axis_of_b_in_HSE06": "-0.66 -0.27 0.70", "quadrupole_coupling_eQVzz/h_MHz": {"HSE06": -4.74, "DD-PBE0": -4.79, "r²SCAN": -4.62, "PBEsol": -4.58}, "η_in_HSE06": 0.84}, {"nucleus": "¹⁷O", "count": 1, "place_Å": "1.78 -0.93 -2.35", "from_the_nearest_atom_with_the_most_spin_Å": 2.37, "neighbours": "4 Al at 1.84 to 1.99 Å", "spin_on_each_atom": {"HSE06": 0.036, "DD-PBE0": 0.036, "r²SCAN": 0.037, "PBEsol": 0.039}, "spin_in_its_sphere_in_HSE06": {"s": 0.003, "p": 0.026}, "isotropic_a_MHz": {"HSE06": -24.4, "DD-PBE0": -25.0, "r²SCAN": -26.0, "PBEsol": -22.0}, "core's_part_of_a_in_HSE06_MHz": 4.43, "axial_b_MHz": {"HSE06": -6.1, "DD-PBE0": -6.04, "r²SCAN": -6.37, "PBEsol": -6.25}, "principal_values_in_HSE06_MHz": [-36.6, -18.4, -18.2], "axis_of_b_in_HSE06": "0.82 0.16 -0.55", "quadrupole_coupling_eQVzz/h_MHz": {"HSE06": 2.59, "DD-PBE0": 2.62, "r²SCAN": 2.53, "PBEsol": 2.41}, "η_in_HSE06": 0.29}, {"nucleus": "²⁷Al", "count": 1, "place_Å": "-0.08 -0.81 -2.61", "from_the_nearest_atom_with_the_most_spin_Å": 2.11, "neighbours": "3 O at 1.80 to 1.88 Å and 1 C at 2.11 Å", "spin_on_each_atom": {"HSE06": 0.016, "DD-PBE0": 0.016, "r²SCAN": 0.014, "PBEsol": 0.017}, "spin_in_its_sphere_in_HSE06": {"s": 0.003, "p": 0.005, "d": 0.004}, "isotropic_a_MHz": {"HSE06": 26.7, "DD-PBE0": 25.4, "r²SCAN": 22.7, "PBEsol": 33.2}, "axial_b_MHz": {"HSE06": 3.83, "DD-PBE0": 3.84, "r²SCAN": 3.46, "PBEsol": 3.68}, "principal_values_in_HSE06_MHz": [34.4, 23.1, 22.6], "axis_of_b_in_HSE06": "0.27 -0.10 0.96", "quadrupole_coupling_eQVzz/h_MHz": {"HSE06": 5.76, "DD-PBE0": 5.82, "r²SCAN": 5.53, "PBEsol": 5.38}, "η_in_HSE06": 0.63}, {"nucleus": "¹⁷O", "count": 1, "place_Å": "0.75 -2.26 -0.15", "from_the_nearest_atom_with_the_most_spin_Å": 1.43, "neighbours": "1 C at 1.43 Å and 3 Al at 1.89 to 2.07 Å", "spin_on_each_atom": {"HSE06": 0.055, "DD-PBE0": 0.054, "r²SCAN": 0.056, "PBEsol": 0.058}, "spin_in_its_sphere_in_HSE06": {"s": 0.001, "p": 0.029}, "isotropic_a_MHz": {"HSE06": -12.8, "DD-PBE0": -13.5, "r²SCAN": -22.5, "PBEsol": -7.1}, "core's_part_of_a_in_HSE06_MHz": 5.83, "axial_b_MHz": {"HSE06": -9.9, "DD-PBE0": -9.96, "r²SCAN": -9.64, "PBEsol": -9.76}, "principal_values_in_HSE06_MHz": [-32.6, -3.7, -2.11], "axis_of_b_in_HSE06": "-0.63 0.22 0.75", "quadrupole_coupling_eQVzz/h_MHz": {"HSE06": -6.31, "DD-PBE0": -6.37, "r²SCAN": -6.28, "PBEsol": -5.99}, "η_in_HSE06": 0.54}, {"nucleus": "¹⁷O", "count": 1, "place_Å": "1.18 0.02 -0.12", "from_the_nearest_atom_with_the_most_spin_Å": 1.41, "neighbours": "1 C at 1.41 Å, 2 Al at 1.87 to 1.91 Å and 1 La at 2.19 Å", "spin_on_each_atom": {"HSE06": 0.057, "DD-PBE0": 0.056, "r²SCAN": 0.056, "PBEsol": 0.06}, "spin_in_its_sphere_in_HSE06": {"s": 0.001, "p": 0.028}, "isotropic_a_MHz": {"HSE06": -10.5, "DD-PBE0": -11.1, "r²SCAN": -19.9, "PBEsol": -4.62}, "core's_part_of_a_in_HSE06_MHz": 5.77, "axial_b_MHz": {"HSE06": -9.82, "DD-PBE0": -9.88, "r²SCAN": -9.57, "PBEsol": -9.59}, "principal_values_in_HSE06_MHz": [-30.2, -1.8, 0.34], "axis_of_b_in_HSE06": "0.80 -0.05 -0.60", "quadrupole_coupling_eQVzz/h_MHz": {"HSE06": -7.31, "DD-PBE0": -7.38, "r²SCAN": -7.27, "PBEsol": -6.93}, "η_in_HSE06": 0.62}], "agreement_between_methods": {"about": "Each is against HSE06. The overlap is 1 − Σ|s − s′|/Σ(|s| + |s′|) over all atoms, and is 1 where their spins are the same. The counts and the mean are over the shells above that have a principal value of 5 MHz or more in HSE06, and the mean is of the changes' sizes, in the principal value whose axis lies nearest to that of HSE06's largest.", "DD-PBE0": {"overlap_of_the_atoms'_spins": 0.99, "shells_with_the_same_sign_of_a": "8 of 8", "same_strongest_shell": true, "mean_change_in_the_largest_principal_value_percent": 3}, "r²SCAN": {"overlap_of_the_atoms'_spins": 0.99, "shells_with_the_same_sign_of_a": "8 of 8", "same_strongest_shell": true, "mean_change_in_the_largest_principal_value_percent": 16}, "PBEsol": {"overlap_of_the_atoms'_spins": 0.95, "shells_with_the_same_sign_of_a": "8 of 8", "same_strongest_shell": true, "mean_change_in_the_largest_principal_value_percent": 15}}, "host_crystal": {"space_group": "R-3c", "primitive_cell_Å": ["-4.7596 0.0000 0.0000", "2.3798 -4.1219 0.0000", "-2.3798 1.3740 4.3321"], "supercell_matrix": [[-2, -3, -1], [0, 2, -1], [3, 0, -1]], "nearest_image_Å": 12.7}, "run_times": ["a rough start in PBEsol or PBEsol+U, an HSE06 relaxation, and the couplings in HSE06 and then in the three other methods, in VASP (190 atoms): 8,065 s on 16 vCPUs (Intel Xeon)."]}